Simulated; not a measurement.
{"material": "amorphous Ge₃₆Se₆₄", "family": "selector and phase-change alloys", "design": {"base": "Se", "second": "Ge", "second_percent": 36, "third": null, "third_percent": 0, "fourth": null, "fourth_percent": 0}, "nominal_atomic_percent": {"Ge": 36.0, "Se": 64.0}, "method": "One cell of this glass, which learned potentials quenched from the melt and DFT then relaxed. One cell's values scatter about the glass's. The melts were cooled under a load, which was chosen to bring six trial glasses near their measured densities. So fast a quench leaves more disorder than a real glass has, and the composition may really crystallise or unmix. VASP then calculated the cells in r²SCAN+rVV10 at one k-point, without spin. A cell counts as relaxed if no force is over 0.15 eV/Å. A learned potential proposes how the ions follow a strain or a field, and directions in which it slides are pinned. That can leave one cell's modulus a fifth too high. The moduli are Voigt's averages, an upper bound. Neighbours are counted within 0.4 Å of the sum of their covalent radii but not across four-membered rings, and their means are over the atoms. The mean bond length averages each kind of bond's median. The formation energy is from the elements' crystals and molecules, whose runs had their own cutoff and k-meshes, with no correction. The electrons' responses are plain r²SCAN's. The spectrum is of independent electrons on a finer mesh, with the empty bands raised by HSE06's shift. Tauc's line is fitted where α is 100,000 to 400,000 per cm. The index is at 1550 nm, from that spectrum alone. The index leaves out the defects' absorption, below the Tauc gap or under 0.25 eV in r²SCAN. A nearly gapless cell's index can be a fifth from the others'.", "check_against_measurements": {"summary": "Against measurements on chalcogenide films and glasses, this method's mean error, and its root-mean-square error in a change, were: density 3% low and 4% (32 cases, and 1 with no value); Young's modulus 14% low and 20% (32 cases); index 7% high and 11% (18 cases); dielectric constant κ 4% high and 24% (8 cases, and 2 with no value); Tauc gap 22% low and 29% (27 cases). Over amorphous materials of all sorts, they were 1% high and 2% for 50 bond lengths, and 1% high and 13% for 53 coordination numbers. Between like materials the Tauc gap did no better than predicting no change. There were too few cases to judge dielectric constant κ. No formation energy or thermal conductivity was compared.", "properties": {"density": {"bar": "met", "least_change_taken_as_resolved": "10%"}, "Young's modulus": {"bar": "missed, with an error in a change of 20%, against a bar of 13% and 44% for predicting no change", "least_change_taken_as_resolved": "22%"}, "refractive index": {"bar": "missed, with an error in a change of 11%, against a bar of 3.5% and 22% for predicting no change", "least_change_taken_as_resolved": "13%"}, "mean bond length": {"bar": "missed, with an error in a change of 2.7% among films, against a bar of 2% and 22% for predicting no change", "least_change_taken_as_resolved": "4%"}, "mean coordination number": {"bar": "missed, with an error in a change of 13% (15% among films), against a bar of 10% and 69% for predicting no change", "least_change_taken_as_resolved": "17%"}}, "failed": {"Tauc gap, between like materials": "an error in a change of 29%, against a bar of 9% and 24% for predicting no change"}}, "atoms_in_the_cell": {"Ge": 36, "Se": 64}, "density_g_per_cm3": 4.134, "youngs_modulus_gpa": 16.27, "mean_coordination": 2.72, "mean_bond_length_angstrom": 2.389, "formation_energy_ev_per_atom": -0.195, "bulk_modulus_gpa": 13.048, "shear_modulus_gpa": 6.296, "failures": [], "structure_from_the_learned_potential": {"cubic_cell_side_angstrom": 14.363, "positions_angstrom": {"Ge": [[9.423, 3.452, 13.891], [4.8, 6.987, 2.854], [1.709, 3.616, 5.879], [9.571, 6.112, 5.851], [7.348, 4.542, 8.112], [2.032, 7.141, 11.873], [10.003, 11.907, 10.518], [3.388, 5.11, 0.902], [4.628, 10.477, 1.728], [8.192, 9.24, 11.636], [12.89, 11.831, 3.661], [8.08, 0.221, 11.926], [4.321, 12.193, 4.827], [1.018, 3.759, 13.379], [4.869, 11.495, 8.179], [8.372, 10.767, 13.678], [12.958, 2.143, 8.851], [1.887, 0.873, 9.922], [4.704, 9.162, 10.178], [14.054, 7.127, 13.591], [9.6, 10.896, 4.364], [11.875, 8.884, 1.881], [10.407, 6.706, 13.075], [9.81, 5.994, 2.214], [12.235, 4.924, 6.65], [4.641, 4.877, 5.745], [13.913, 0.786, 5.344], [6.787, 12.028, 5.509], [0.58, 14.198, 13.457], [5.379, 12.896, 14.146], [13.602, 0.437, 1.803], [8.662, 14.066, 2.057], [3.382, 3.668, 9.647], [13.313, 13.267, 10.418], [5.454, 0.214, 2.456], [7.153, 3.372, 11.005]], "Se": [[3.332, 3.752, 4.142], [14.209, 4.978, 5.292], [7.432, 4.462, 13.082], [8.855, 3.2, 9.364], [6.444, 3.412, 6.241], [0.802, 13.388, 8.948], [7.31, 1.578, 2.874], [6.636, 13.006, 7.65], [8.44, 10.405, 9.563], [0.711, 2.928, 9.657], [13.325, 1.528, 14.062], [12.275, 1.015, 10.825], [2.553, 6.953, 2.145], [1.426, 8.769, 13.472], [9.828, 10.106, 2.103], [8.342, 6.716, 3.912], [12.002, 6.704, 2.739], [12.151, 4.406, 8.934], [5.729, 4.942, 9.86], [0.005, 5.361, 0.688], [4.072, 11.457, 10.396], [5.058, 7.154, 5.217], [2.936, 4.984, 7.499], [8.132, 6.695, 7.648], [3.353, 5.332, 12.807], [9.134, 14.062, 9.908], [9.803, 3.637, 1.89], [0.297, 12.931, 4.773], [6.079, 1.311, 11.351], [14.204, 6.307, 11.371], [3.172, 10.517, 3.549], [13.881, 10.022, 2.416], [2.381, 3.01, 1.018], [6.082, 8.653, 1.695], [3.023, 11.971, 6.788], [11.749, 13.274, 2.133], [2.467, 0.628, 12.235], [13.572, 2.145, 3.425], [3.902, 0.096, 4.205], [8.779, 7.089, 0.374], [12.048, 8.514, 13.746], [2.816, 7.778, 9.765], [3.917, 1.396, 8.834], [11.646, 10.941, 5.492], [9.577, 1.052, 13.653], [7.778, 9.848, 5.449], [12.124, 0.955, 6.927], [8.755, 13.193, 4.527], [6.896, 12.476, 12.355], [5.614, 5.016, 1.819], [11.591, 7.2, 6.454], [10.44, 11.783, 12.843], [1.216, 13.587, 1.303], [4.638, 0.713, 0.281], [12.004, 11.681, 9.261], [6.009, 8.169, 11.826], [11.287, 4.51, 12.814], [13.928, 12.31, 12.496], [1.553, 1.339, 6.457], [10.338, 3.884, 5.614], [3.732, 11.193, 14.005], [5.593, 9.234, 7.981], [9.695, 7.422, 11.004], [6.461, 12.287, 1.927]]}}, "structure_relaxed_by_dft": {"cubic_cell_side_angstrom": 14.551, "positions_angstrom": {"Ge": [[9.79, 3.586, 14.174], [4.908, 6.958, 2.946], [1.716, 3.703, 6.005], [9.627, 6.15, 5.833], [7.433, 4.444, 8.259], [2.315, 6.95, 12.06], [10.024, 12.061, 10.939], [3.586, 5.103, 0.866], [4.821, 10.509, 2.118], [8.252, 9.202, 11.709], [12.925, 12.256, 3.635], [7.785, 14.376, 12.681], [4.6, 12.52, 5.136], [1.102, 3.643, 13.714], [4.672, 11.783, 8.446], [8.32, 10.542, 13.866], [13.187, 2.21, 8.806], [1.865, 0.766, 10.005], [4.642, 9.269, 10.25], [14.248, 6.913, 13.486], [9.57, 11.642, 4.619], [11.817, 9.521, 1.565], [10.606, 6.844, 13.084], [10.12, 6.395, 2.188], [12.354, 4.983, 6.666], [4.688, 4.866, 5.879], [14.215, 0.945, 5.235], [6.922, 12.393, 6.089], [0.634, 14.467, 13.559], [5.269, 12.554, 14.345], [13.808, 0.585, 1.749], [8.81, 14.417, 0.573], [3.449, 3.544, 9.824], [13.282, 13.573, 10.522], [5.78, 0.005, 2.266], [7.316, 3.142, 11.236]], "Se": [[3.32, 3.86, 4.245], [14.387, 5.03, 5.361], [7.636, 4.223, 13.338], [8.96, 3.099, 9.479], [6.416, 3.31, 6.431], [0.611, 13.554, 9.055], [7.555, 1.5, 2.03], [6.509, 13.28, 8.249], [8.557, 10.573, 9.799], [0.699, 2.845, 9.858], [13.778, 1.794, 14.153], [12.148, 1.125, 10.63], [2.705, 6.974, 2.081], [1.437, 8.576, 13.518], [9.844, 10.869, 2.454], [8.537, 6.976, 3.916], [12.193, 7.29, 2.671], [12.412, 4.466, 8.95], [5.862, 4.756, 10.075], [14.537, 5.344, 0.644], [3.646, 11.446, 10.539], [5.174, 7.111, 5.323], [2.986, 4.976, 7.666], [8.085, 6.612, 7.64], [3.918, 5.457, 13.04], [9.104, 14.21, 10.673], [10.04, 4.014, 1.943], [0.319, 13.318, 4.581], [6.085, 1.175, 11.507], [0.295, 5.877, 11.414], [3.505, 10.689, 4.032], [13.894, 10.376, 2.673], [2.596, 3.0, 1.085], [6.284, 8.681, 2.024], [3.011, 12.499, 6.906], [11.874, 13.768, 2.084], [2.552, 0.491, 12.279], [13.953, 2.351, 3.332], [4.33, 0.133, 4.135], [9.039, 7.348, 0.266], [12.435, 8.366, 13.169], [2.947, 7.661, 9.909], [3.893, 1.276, 8.898], [11.687, 11.911, 5.637], [10.46, 1.349, 14.055], [8.035, 10.311, 5.918], [12.408, 1.114, 6.809], [8.371, 13.761, 4.862], [6.611, 12.136, 12.459], [5.743, 4.987, 1.938], [11.645, 7.229, 6.506], [10.372, 11.711, 13.264], [1.196, 13.838, 1.227], [4.612, 0.216, 0.176], [11.975, 11.862, 9.574], [6.0, 8.312, 11.87], [11.468, 4.647, 12.865], [13.82, 12.756, 12.684], [1.614, 1.408, 6.486], [10.448, 3.918, 5.672], [3.629, 10.883, 0.089], [5.452, 9.552, 8.042], [9.468, 7.226, 11.086], [6.62, 12.212, 1.865]]}}, "run_times": ["melt and quench on a learned NEP in LAMMPS, and an anneal on PET-MAD-S 1.6, 6 runs (100 atoms): 1,339 to 1,362 s each on 4 vCPUs (AMD EPYC).", "r²SCAN+rVV10 relaxation in VASP, 6 runs (100 atoms): 632 to 1,674 s each on 16 vCPUs (AMD EPYC, Intel Xeon).", "r²SCAN response to a field in VASP, 4 runs (100 atoms): 1,299 to 1,549 s each on 16 vCPUs (AMD EPYC).", "r²SCAN+rVV10 force constants in VASP, 4 runs (100 atoms): 442 to 627 s each on 16 vCPUs (AMD EPYC, Intel Xeon).", "r²SCAN+rVV10 elastic constants in VASP, 6 runs (100 atoms): 721 to 1,380 s each on 16 vCPUs (AMD EPYC, Intel Xeon).", "HSE06 levels in VASP, 4 runs (100 atoms): 138 to 206 s each on 16 vCPUs (AMD EPYC).", "r²SCAN optical spectrum in VASP, 4 runs (100 atoms): 346 to 585 s each on 16 vCPUs (AMD EPYC, Intel Xeon)."]}